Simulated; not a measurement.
{"formula": "Na4SrCl6", "space_group": "Cmcm", "property": "orbital make-up of the electronic states", "method": {"name": "r²SCAN, with Löwdin's projections of the states", "program": "our DFT code", "known_error": "In our tests on 61 crystals, our DFT code and VASP agreed within 0.05 eV on a centre and 1 point on a share nine times in ten, but another choice of orbitals often changes a share by 10 to 60% of itself, and typically moves a centre by 0.1 eV, or by 0.3 for an early metal's d and 0.7 for a metal's p."}, "notes": ["Our DFT code projects the states on free atoms' orbitals, made orthogonal by Löwdin's method, and our own script averages over energy, so counts and shares are approximate.", "A shell's centre is the mean energy of the middle 80% of its filled states, over all its element's atoms, and its marks are the means around their 10% and 90% points. Its count includes its share of the bonds, so a formally empty shell has one too.", "Energies are from the valence-band top, and states are counted down to −17 eV. A shell may have gaps between its marks, so its centre is a mean and needn't be a level. Weight in a distant band can pull a mark far out, and the centre too.", "The shares of the highest filled and the lowest empty state are means over any states that are degenerate with them. Those within 0.3 eV can differ, since a flatter band nearby can outweigh that state.", "The empty d shell of Sr is projected on for the shares, and not for the counts.", "The d shell of Sr is wide enough to take in part of the neighbours' states, so its weight in the filled states can be too high.", "The remaining notes are on the crystal's structure and ground state.", "The gap of a halide in r²SCAN is typically 25 to 35% too narrow, by our tests."], "caution": "Some of these results are doubtful; see the notes after them.", "values": {"filled_shells": {"Cl 3p": {"electrons_per_atom": 5.8, "centre_eV": -0.98, "lower_mark_eV": -1.9, "upper_mark_eV": -0.3}}, "shares_within_0.3_eV_of_the_valence_band_top_percent": {"Cl 3p": 99, "the rest": 1}, "shares_within_0.3_eV_of_the_conduction_band_bottom_percent": {"Sr 4d": 55, "Cl 3p": 4, "the rest": 40}, "shares_of_the_highest_filled_state_percent": {"Cl 3p": 99}, "shares_of_the_lowest_empty_state_percent": {"Sr 4d": 5, "the rest": 94}}, "structure": {"cell": {"a": 4.003, "b": 13.054, "c": 19.936}, "sites": [["Na", "8f", 0, 0.0935, 0.1256], ["Na", "8f", 0, 0.3605, 0.0396], ["Sr", "4c", 0, 0.841, 0.25], ["Cl", "4a", 0, 0, 0], ["Cl", "4c", 0, 0.1823, 0.25], ["Cl", "8f", 0, 0.2701, 0.5882], ["Cl", "8f", 0, 0.4488, 0.164]], "relaxed_in": "r²SCAN", "starting_structure": "a calculated one from the Alexandria database"}, "ground_state": {"method": "r²SCAN", "program": "our DFT code", "energy_above_hull_meV_per_atom": 15, "magnetic_order": "none"}, "notes_on_the_results": {"notes": ["The rest of the states lies in shells that aren't named, such as most elements' outer s, or in no orbital, as between the atoms. At the conduction-band bottom it is so large that the named shells are a poor description. Most metals' empty p shells aren't projected on, so their neighbours' counts and shares take in part of that weight."]}, "run_times": {"this_property": ["Our DFT code, r²SCAN single point with density of states, 2 runs (22 atoms, 147 k-points, 675-point k-mesh for the density of states): 31 to 91 s each on 16 vCPUs.", "Of these, the runs added for the analysis of the shells (methods run: r²SCAN) used 24 vCPU-minutes.", "Of these, the runs added for the analysis of the band edges (methods run: r²SCAN) used 8.3 vCPU-minutes.", "A calculation may also rest on runs that weren't added for it."]}}